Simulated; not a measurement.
{"formula": "MgBe2As2", "space_group": "P-3m1", "property": "refractive index and optical absorption", "method": {"name": "r²SCAN by independent particles, moved to HSE06's gap, without excitons, local fields, phonons or spin–orbit coupling", "program": "dft", "known_error": "In our tests on 54 crystals with direct gaps over 1.2 eV, it missed the refractive index measured below the gap by 3% on average, while Abbe numbers were about a quarter too high, and absorption near the edge was often only half the measured."}, "caution": "Some of these results are doubtful; see the notes after them.", "values": {"refractive_index_at_long_wavelengths": 3.05, "electronic_permittivity": 9.32, "refractive_index_at_589_nm": 3.32, "refractive_index_at_589_nm_by_polarisation": {"across c": 3.29, "along c": 3.38}, "birefringence_at_long_wavelengths": 0.071, "birefringence_at_589_nm": 0.092, "abbe_number": null, "onset_of_direct_absorption_at_1_per_μm_eV": 3.37, "onset_above_band_gap_eV": 2.41, "onset_of_direct_absorption_at_10_per_μm_eV": 3.57, "direct_absorption_at_589_nm_per_μm": 0, "efficiency_of_an_ideal_solar_cell_0.5_μm_thick_by_direct_absorption_percent": 0.4}, "structure": {"cell": {"a": 3.779, "c": 6.416}, "sites": [["Mg", "1a", 0, 0, 0], ["Be", "2d", "1/3", "2/3", 0.375], ["As", "2d", "1/3", "2/3", 0.7362]], "relaxed_in": "r²SCAN", "starting_structure": "a calculated one from the Materials Project"}, "ground_state": {"method": "r²SCAN", "program": "dft", "energy_above_hull_meV_per_atom": 0, "magnetic_order": "none"}, "notes_on_the_results": {"notes": ["Every transition is moved up by 0.26 eV, which makes the least direct gap 3.14 eV, as in HSE06. The band gap in HSE06 is 0.96 eV, and without phonons nothing is absorbed between the two.", "The transition across r²SCAN's least direct gap, at Γ, is forbidden or nearly so: its Kane energy 2|p|²/m is under 0.01 eV. The first transition at that point whose mean Kane energy is 1 eV or more lies 0.61 eV higher.", "Some polarisation reaches 1 per μm at 3.35 eV, and at 3.63 eV all of them do, a spread of 0.29 eV. By axis, it is first reached at 3.35 eV across c and 3.63 eV along c.", "Up to 10 eV, the mean ε₂, smoothed, has peaks of 22 at 4.5 eV and 30 at 5.3 eV.", "The mean index rises by 0.2301 from 656 to 486 nm, for an Abbe number of 10.1, which doesn't count, since with phonons the crystal would absorb some of that light across its indirect gap.", "Sunlight (AM1.5G) offers 50.6 mA/cm² above the band gap of 0.96 eV, of which a film 500 nm thick on a mirror, with no reflection at its front, absorbs 0.8 by direct transitions. With only the radiative loss of a perfect absorber with that gap, a film's efficiency would be 0.4%. With so indirect a gap a real film also absorbs with a phonon's help, as silicon does, and could be far more efficient.", "Spin–orbit coupling, which is left out, narrows the least direct gap by 0.11 eV, and may move the onsets by as much.", "The onsets share the error of HSE06's gap. In our tests on 27 semiconductors to which it gave under 1 eV, HSE06 missed the measured gap by 0.2 eV on average.", "The remaining notes are on the crystal's structure and ground state.", "At its size, the gap in r²SCAN is typically 20 to 40% too narrow, by our tests, and can be under half the real one."]}, "run_times": {"this_property": ["HSE06 single point with band energies (5 atoms, 240 k-points, bands at 3 k-points): 9 s on 16 vCPUs (AMD EPYC).", "r²SCAN single point with independent-particle optics, 2 runs (5 atoms, 450 k-points): 7 s (1 k-point for the optics, 10 empty bands) and 95 s (18 empty bands) on 4 vCPUs (AMD EPYC).", "Together these used 9.2 vCPU-minutes."]}}